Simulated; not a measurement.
{"formula": "CaScPt2Ga2", "space_group": "P-3m1", "property": "orbital make-up of the electronic states", "method": {"name": "r²SCAN, with Löwdin's projections of the states", "program": "our DFT code", "known_error": "In our tests on 61 crystals, our DFT code and VASP agreed within 0.05 eV on a centre and 1 point on a share nine times in ten, but another choice of orbitals often changes a share by 10 to 60% of itself, and typically moves a centre by 0.1 eV, or by 0.3 for an early metal's d and 0.7 for a metal's p."}, "notes": ["Our DFT code projects the states on free atoms' orbitals, made orthogonal by Löwdin's method, and our own script averages over energy, so counts and shares are approximate.", "A shell's centre is the mean energy of the middle 80% of its filled states, over all its element's atoms, and its marks are the means around their 10% and 90% points. Its count includes its share of the bonds, so a formally empty shell has one too.", "Energies are from the Fermi level, and states are counted down to −12 eV, or −17 for Sc 3d, Ga 4s and Ga 4p. A shell may have gaps between its marks, so its centre is a mean and needn't be a level. Weight in a distant band can pull a mark far out, and the centre too.", "Densities of states are of both spins, and are converged to about 5%, except beside narrow peaks and in dips. Those at the Fermi level are averaged over about 0.1 eV, so beside a steep edge they take in its tail.", "The rest of the states lies in shells that aren't named, such as most elements' outer s, or in no orbital, as between the atoms. Most metals' empty p shells aren't projected on, so their neighbours' counts and shares take in part of that weight.", "The empty d shell of Ca is projected on for the shares, and not for the counts.", "The d shells of Ca and Sc are wide enough to take in part of the neighbours' states, so their weight in the filled states and at the Fermi level can be too high.", "These states are calculated without spin–orbit coupling, which would split Pt 5d."], "values": {"filled_shells": {"Sc 3d": {"electrons_per_atom": 1.8, "centre_eV": -2.53, "lower_mark_eV": -6.2, "upper_mark_eV": -0.3}, "Pt 5d": {"electrons_per_atom": 9.0, "centre_eV": -3.41, "lower_mark_eV": -4.8, "upper_mark_eV": -2.2}, "Ga 4s": {"electrons_per_atom": 1.4, "centre_eV": -6.54, "lower_mark_eV": -8.5, "upper_mark_eV": -1.7}, "Ga 4p": {"electrons_per_atom": 2.5, "centre_eV": -2.75, "lower_mark_eV": -5.4, "upper_mark_eV": -0.3}}, "states_at_the_fermi_level_per_eV_per_atom": 0.56, "mean_states_per_eV_per_atom_in_ranges_from_the_fermi_level": {"−1.5 to 0 eV": 0.44, "−0.3 to 0 eV": 0.57, "0 to 0.3 eV": 0.5, "0 to 1.5 eV": 0.4}, "shares_at_the_fermi_level_percent": {"Ga 4p": 44, "Sc 3d": 20, "Pt 5d": 16, "Ca 3d": 9, "Ga 4s": 2, "the rest": 9}, "states_at_the_fermi_level_per_eV_per_atom_of_its_element": {"Ca 3d": 0.3, "Sc 3d": 0.67, "Pt 5d": 0.26, "Ga 4s": 0.035, "Ga 4p": 0.74}}, "structure": {"cell": {"a": 4.371, "c": 7.013}, "sites": [["Ca", "1a", 0, 0, 0], ["Sc", "1b", 0, 0, 0.5], ["Pt", "2d", "1/3", "2/3", 0.2981], ["Ga", "2d", "1/3", "2/3", 0.7096]], "relaxed_in": "r²SCAN", "starting_structure": "a calculated one from the Alexandria database"}, "ground_state": {"method": "r²SCAN", "program": "our DFT code", "energy_above_hull_meV_per_atom": 19, "magnetic_order": "none"}, "notes_on_the_results": {"notes": ["Within 1.5 eV of the Fermi level the density of states, per eV and atom and averaged over about 0.1 eV, is highest (0.70) at −0.55 eV. It stays above half of that from −0.83 to +0.88 eV. Within 1.5 eV of the Fermi level it is lowest (0.22) at −1.40 eV."]}, "run_times": {"this_property": ["Our DFT code, r²SCAN single point with density of states, 2 runs (6 atoms, 405 k-points, 2,890-point k-mesh for the density of states): 12 to 13 s each on 16 vCPUs (AMD EPYC).", "Of these, the runs added for the analysis of the shells (methods run: r²SCAN) used 3.5 vCPU-minutes.", "Of these, the runs added for the analysis of the Fermi level (methods run: r²SCAN) used 3.2 vCPU-minutes.", "A calculation may also rest on runs that weren't added for it."]}}